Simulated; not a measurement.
{"formula": "Tb3CrSe6", "space_group": "Pnnm", "property": "Bader charges", "method": {"name": "r²SCAN, with Bader's analysis of the density", "program": "our DFT code", "known_error": "In our tests on ten compounds of lanthanides with 4f in the core, our DFT code's charge on the lanthanide was 0.03 to 0.08 e higher than VASP's, and no other element's differed by more."}, "notes": ["Sites are numbered by element in the order of the structure's list, and are given only where an element's atoms differ by 0.05 e or more.", "A Bader charge is not an oxidation state: in a salt it's usually smaller, and in an alloy it also counts how the atoms share the space.", "Our own script averages the atoms' charges, and gives any maximum of the density on a bond between two like atoms of a non-metal or metalloid to those atoms.", "The remaining notes are on the crystal's structure and ground state.", "Tb is calculated as trivalent, with its 4f electrons held in the core, so their moment and levels are left out. Its PAW file is pslibrary's, regenerated with an added f projector that was set by agreement with VASP.", "r²SCAN can choose the wrong magnetic order, or give one to a crystal that really has none."], "caution": "The crystal's structure or ground state is in some doubt; see the notes after the results.", "structure": {"cell": {"a": 13.946, "b": 16.793, "c": 3.937}, "sites": [["Tb", "4g", 0.2435, 0.0974, 0], ["Tb", "4g", 0.3185, 0.8521, 0], ["Tb", "4g", 0.4501, 0.2778, 0], ["Cr", "2a", 0, 0, 0], ["Cr", "2c", 0, 0.5, 0], ["Se", "4g", 0.1043, 0.2459, 0], ["Se", "4g", 0.1199, 0.8908, 0], ["Se", "4g", 0.181, 0.4797, 0], ["Se", "4g", 0.1889, 0.7101, 0], ["Se", "4g", 0.4177, 0.5765, 0], ["Se", "4g", 0.478, 0.098, 0]], "relaxed_in": "r²SCAN", "starting_structure": "a measured one from the Crystallography Open Database"}, "values": {"mean_charges_e": {"Tb": 1.87, "Cr": 1.28, "Se": -1.15}, "charges_of_unlike_sites_e": {"Tb1": 1.9, "Tb2": 1.85, "Tb3": 1.86, "Se1": -1.23, "Se2": -1.12, "Se3": -1.19, "Se4": -1.23, "Se5": -1.07, "Se6": -1.06}, "mean_basin_volumes_Å3": {"Tb": 16.6, "Cr": 11.0, "Se": 28.3}}, "ground_state": {"method": "r²SCAN", "program": "our DFT code", "energy_above_hull_meV_per_atom": 6, "magnetic_order_without_4f_moments": "ferromagnetic", "kind_of_order_is_decided_in_this_method": false}, "notes_on_the_results": {"notes": ["The remaining notes are on the crystal's structure and ground state.", "The magnetic order is undecided, since the lowest states are too close to rank with confidence.", "The gap depends on the order: in r²SCAN and on the same k-points, another state, with opposed spins and no net moment, has a gap that is 0.09 eV wider.", "Without a U, the gap in r²SCAN of a compound with moments on an open d shell can be several times too narrow."]}, "run_times": {"this_property": ["Our DFT code, r²SCAN single point with Bader charges (40 atoms, 60 k-points, spin-polarised): 3.6 min on 16 vCPUs (Intel Xeon)."]}}